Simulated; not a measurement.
{"formula": "K2Th(AsO4)2", "space_group": "P2_1/c", "property": "band gap under pressure", "method": {"name": "r²SCAN, from cells of slightly less and more volume with the shape and atoms relaxed, at 0 K", "program": "dft", "known_error": "In our tests of r²SCAN on nine mostly stiff crystals without moments, the gap's dE/d ln V was on average 1.0 eV from the measured one and its dE/dP 7 meV per GPa, though a soft crystal's error per GPa can be many times that."}, "notes": ["The slopes leave out spin–orbit coupling, which can change them.", "The remaining notes are on the crystal's structure and ground state.", "The gap in r²SCAN is typically 20 to 30% too narrow, by our tests."], "values": {"gap_slope_with_pressure_meV_per_GPa": 55.4, "gap_slope_with_log_volume_eV": -2.65, "least_direct_gap_slope_with_log_volume_eV": -2.26, "hydrostatic_bulk_modulus_GPa": 47.9}, "structure": {"cell": {"a": 7.777, "b": 11.412, "c": 9.948, "beta": 116.39}, "sites": [["K", "4e", 0.1443, 0.1258, 0.0433], ["K", "4e", 0.3348, 0.1201, 0.4535], ["Th", "4e", 0.2559, 0.6364, 0.2805], ["As", "4e", 0.0639, 0.6387, 0.8538], ["As", "4e", 0.4664, 0.6324, 0.6409], ["O", "4e", 0.027, 0.0151, 0.7445], ["O", "4e", 0.0413, 0.2403, 0.2492], ["O", "4e", 0.0497, 0.6413, 0.0182], ["O", "4e", 0.2328, 0.6057, 0.5241], ["O", "4e", 0.292, 0.6568, 0.8792], ["O", "4e", 0.4261, 0.022, 0.7362], ["O", "4e", 0.4437, 0.139, 0.9863], ["O", "4e", 0.497, 0.7386, 0.2318]], "relaxed_in": "r²SCAN", "starting_structure": "a measured one from the Crystallography Open Database"}, "ground_state": {"method": "r²SCAN", "program": "dft", "energy_above_hull_meV_per_atom": 0, "band_gap_eV": 5.02, "band_gap_with_spin_orbit_eV": 4.98, "magnetic_order": "none"}, "notes_on_the_results": {"notes": ["With 2% less and more volume (steps of 0.02 in ln V), and the shape and atoms relaxed, the pressure changes by +0.99 and −0.92 GPa, which is a bulk modulus of 47.9 GPa. Each 1% of volume changes a by 0.40%, b by 0.20% and c by 0.47%, and the angles too.", "The r²SCAN gap changes by +50 meV when squeezed and by −56 meV when stretched, so dE/d ln V is −2.65 eV and dE/dP is 55.4 meV per GPa.", "The least direct gap changes by +44 meV when squeezed and by −46 meV when stretched, so its dE/d ln V is −2.26 eV and its dE/dP is 47.2 meV per GPa."]}, "run_times": {"this_property": ["r²SCAN relaxation in a fixed cell, 9 runs (52 atoms, 48 k-points): from 75 s (4 steps) to 2.1 min (5 steps) on 16 vCPUs (Intel Xeon), summing to 14 min.", "r²SCAN single point with band energies, 3 runs (52 atoms, 12 k-points): from 26 s (bands at 24 k-points) to 38 s (bands at 23 k-points) on 16 vCPUs (Intel Xeon), summing to 1.7 min.", "Together these used 4.3 vCPU-hours."]}}